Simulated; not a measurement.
{"formula": "Ca5PtAu2", "space_group": "Pbam", "property": "optical response and colour of a metal", "method": {"name": "r²SCAN", "program": "dft", "known_error": "In our tests on 21 metals, its reflectance near 633 nm missed the measured one by 4 percentage points in the median, but by 19 to 28 in copper, TiN and AuAl₂, and in an earlier test by 38 in VN."}, "notes": ["The spectrum is that of independent particles, without local fields or spin–orbit coupling. The free electrons' damping isn't calculated, but taken as 0.1 eV. The transitions between bands are smeared by 0.1 eV, and their lifetimes, which would smooth peaks and dips, are left out.", "A reflectance is a flat surface's at normal incidence, and the colour is that of its mirror reflection in daylight. They and ε are means over polarisations. The film is free-standing and has that mean ε, and the sunlight is AM1.5G. The sphere is far smaller than the wavelength, and a value for a range is a mean over photon energy.", "r²SCAN puts the filled d bands of Au too high, so any transitions from them begin too low, in a true metal by some tenths of an eV.", "The lowest plasmon is taken as the first energy at which ε₁ rises through zero with an ε₂ under 2, or under 5 if that zero is sharp. The strongest peak of energy loss can lie far higher."], "structure": {"cell": {"a": 7.779, "b": 12.602, "c": 4.472}, "sites": [["Ca", "2a", 0, 0, 0], ["Ca", "4g", 0.1632, 0.2991, 0], ["Ca", "4h", 0.1734, 0.5897, 0.5], ["Pt", "2c", 0, 0.5, 0], ["Au", "4h", 0.0449, 0.8299, 0.5]], "relaxed_in": "r²SCAN", "starting_structure": "a calculated one from the Alexandria database"}, "values": {"unscreened_plasma_energy_of_free_electrons_eV": 3.04, "least_unscreened_plasma_energy_over_polarisations_eV": 2.6, "polarisation_of_plasmon_and_onset": "along c", "lowest_plasmon_eV": 3.31, "interband_onset_eV": null, "width_of_clear_window_above_plasmon_eV": 0.0, "reflectance_percent": {"450 nm": 62, "550 nm": 66, "633 nm": 66, "650 nm": 66}, "permittivity_at_633_nm": {"ε1": -9.9, "ε2": 12}, "interband_ε2": {"0.5 eV": 55, "0.75 eV": 39, "1 eV": 33, "1.25 eV": 29, "1.5 eV": 21, "2 eV": 11, "3 eV": 2.4, "5 eV": 4.7}, "plasmonic_quality_−ε1/ε2_at_633_nm": 0.83, "colour_CIELAB": {"L*": 85, "a*": 0, "b*": 5, "C*": 5}, "sunlight_absorbed_by_an_opaque_piece_percent": 37, "daylight_through_a_10_nm_film_percent": 43, "width_of_hyperbolic_range_eV": 0.0, "absorption_of_a_small_sphere_in_water_um2_per_um3": {"400 to 700 nm": 48, "700 to 1350 nm": 5.7}, "mean_interband_ε2_from_800_to_2500_nm": 34}, "ground_state": {"method": "r²SCAN", "program": "dft", "energy_above_hull_meV_per_atom": 24, "magnetic_order": "none"}, "notes_on_the_results": {"notes": ["The free electrons' plasma energy is 3.04 eV (2.6 along a, 3.2 along b and 3.3 along c). The plasmon is given for light polarised along c, where the crystal conducts best. With the transitions between bands, the lowest plasmon lies at 3.31 eV, where that polarisation's ε₁ rises through zero and ε₂, with the free electrons' part, is 2.3. With such a loss a zero counts only if its width is under a fifth of its energy, and this one's width is 0.66 eV. By axis, the lowest plasmons are: none under 8 eV (a zero at 3.27 eV is too damped) along a, none under 8 eV (a zero at 3.33 eV is too damped) along b and 3.31 eV along c.", "Up to 8 eV, the mean ε₂ of the transitions between bands has a local peak of 5.1 at 4.7 eV. For light polarised along c, the ε₂ of the transitions between bands is already over 1 at 0.3 eV, the lowest energy that is looked at, so no onset is given. It is over 1 at the plasmon, so no clear window, in which it would stay under 1, opens there.", "Between 0.5 and 5 eV, a small sphere of it in water absorbs with its most prominent peak at 2.91 eV, where its cross-section for each volume is 114 μm² per μm³ and ε is −3.5 + 2.3i for the polarisation that absorbs most. The sphere's plasmon needs ε₁ near −3.5 and a small ε₂.", "From 5.12 eV to 5.70 eV, ε₁ is negative for one polarisation and positive for another, and that is the widest of several such stretches. But to count as hyperbolic it has to be larger in size than ε₂ in both, and no such range is 0.05 eV wide. Within that stretch it comes nearest at 5.64 eV, where ε is −0.30 + 4.4i along a, −0.17 + 4.4i along b and 0.32 + 5.2i along c."]}, "run_times": {"this_property": ["r²SCAN single point with independent-particle optics (16 atoms, 144 k-points, 72-point k-mesh for the optics, 288 bands, k·p interpolation between the k-points): 92 s on 16 vCPUs (AMD EPYC)."]}}